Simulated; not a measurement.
{"formula": "Nb4MoFe", "space_group": "P4/mmm", "property": "Bader charges", "method": {"name": "r²SCAN, with Bader's analysis of the density", "program": "our DFT code", "known_error": "In our tests on over 100 crystals, our DFT code's and VASP's mean charges of an element differed by 0.01 e in the median, and by about 0.3 e at most, in perchlorates, where our DFT code's match a calculation with all the electrons."}, "notes": ["Sites are numbered by element in the order of the structure's list, and are given only where an element's atoms differ by 0.05 e or more.", "A Bader charge is not an oxidation state: in a salt it's usually smaller, and in an alloy it also counts how the atoms share the space.", "Our own script averages the atoms' charges, and gives any maximum of the density on a bond between two like atoms of a non-metal or metalloid to those atoms.", "Electrons between the atoms, as in an electride, count as an atom's unless the density has a maximum there.", "The remaining notes are on the crystal's structure and ground state.", "r²SCAN puts the magnetic metals Cr, Fe and Co too low in energy beside many of their compounds, so one that has been made can seem unstable, most of all where that element is among its competing phases.", "r²SCAN can give a metal moments that are too large, or that the real one lacks, and can choose the wrong order."], "values": {"mean_charges_e": {"Nb": 0.34, "Mo": -0.6, "Fe": -0.77}, "charges_of_unlike_sites_e": {"Nb1": 0.37, "Nb2": 0.32}, "mean_basin_volumes_Å3": {"Nb": 16.4, "Mo": 18.1, "Fe": 15.5}}, "structure": {"cell": {"a": 3.203, "c": 9.666}, "sites": [["Nb", "2g", 0, 0, 0.3452], ["Nb", "2h", 0.5, 0.5, 0.1645], ["Mo", "1a", 0, 0, 0], ["Fe", "1d", 0.5, 0.5, 0.5]], "relaxed_in": "r²SCAN", "starting_structure": "a guess, made by putting other elements into a known structure and scaling its cell"}, "ground_state": {"method": "r²SCAN", "program": "our DFT code", "energy_above_hull_meV_per_atom": 39, "magnetic_order": "antiferromagnetic"}, "run_times": {"this_property": ["Our DFT code, r²SCAN single point with Bader charges (12 atoms, 484 k-points, spin-polarised): 28 s on 16 vCPUs (AMD EPYC)."]}}